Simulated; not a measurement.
{"formula": "Rh2Ga", "space_group": "P6_3/mmc", "property": "electric field gradients and quadrupole couplings", "method": {"name": "r²SCAN", "program": "dft", "known_error": "In our tests on 74 crystals, 83 quadrupole couplings of various elements lay typically 10% from the measured ones, and within 25% four times in five, though small ones can be far off."}, "notes": ["The gradients are for atoms at rest. Vzz is the tensor's principal value of largest size. A coupling is the size of eQVzz/h, for the isotope's tabulated quadrupole moment Q (Stone, IAEA, INDC(NDS)-0833, 2021). A site's number counts its element's sites in the structure's order."], "caution": "Some of these results are doubtful; see the notes after them.", "structure": {"cell": {"a": 4.294, "c": 5.202}, "sites": [["Rh", "2a", 0, 0, 0], ["Rh", "2c", "1/3", "2/3", 0.25], ["Ga", "2d", "1/3", "2/3", 0.75]], "relaxed_in": "r²SCAN", "starting_structure": "a calculated one from the Alexandria database"}, "values": {"sites": {"Rh1": {"Vzz_1e21_V_per_m2": 5.36, "asymmetry": 0.0}, "Rh2": {"Vzz_1e21_V_per_m2": 9.37, "asymmetry": 0.0}, "Ga": {"Vzz_1e21_V_per_m2": 2.68, "asymmetry": 0.0, "Vzz_axis": "along c (towards a neighbouring Rh)", "isotope": "69Ga", "quadrupole_coupling_size_MHz": 11.1, "highest_NQR_line_MHz": 5.55}}}, "ground_state": {"method": "r²SCAN", "program": "dft", "energy_above_hull_meV_per_atom": 67, "magnetic_order": "none"}, "notes_on_the_results": {"notes": ["By Löwdin's projections, Ga's p orbital along the axis of Vzz holds 0.71 electrons, and the two across it 0.74 each on average. These counts move charge from anions to cations, so they compare only between sites with like neighbours, and to about 0.03 electron. In our tests an imbalance of under 0.2 electron followed the gradient poorly.", "At Rh1 and Rh2, a coarser mesh of k-points may change the gradient by up to a quarter, or by 0.04 × 10²¹ V/m² where it is small.", "The remaining notes are on the crystal's structure and ground state.", "The crystal lies 67 meV per atom above another structure of this formula, one from Alexandria in space group Pnma."]}, "run_times": {"this_property": ["r²SCAN single point with electric field gradients, 2 runs (6 atoms): 23 s (2,700 k-points) and 40 s (5,776 k-points) on 4 vCPUs (Intel Xeon).", "r²SCAN single point (6 atoms, 1,440 k-points): 20 s on 4 vCPUs (Intel Xeon).", "Together these used 5.5 vCPU-minutes."]}}